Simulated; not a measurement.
{"formula": "CaTiO3", "space_group": "I4/mcm", "property": "surface energy and band edges", "of": {"face": "(1 0 1)", "termination": "half a plane of CaO, with O at 0.26 Å beneath it as cut"}, "method": {"name": "r²SCAN on a slab, with HSE06 for the band edges that are marked so", "program": "dft", "known_error": "In our tests on ten faces, ionisation energies were on average 0.4 eV off in HSE06 and 0.8 in r²SCAN, and up to 1.1 and 1.7 too low (MgO), and seven faces' affinities 0.3 and 0.4 eV off on average, and up to 0.9 and 1.2; the surface energy is untested."}, "notes": ["The cut leaves half of one plane on each side, and a face that ends in a whole plane can have very different values.", "The slab is bare and stoichiometric. A learned potential (PET-OMat) chose its cut and starting positions, from which r²SCAN relaxed it, with its middle held. A reconstruction may have been missed.", "The remaining notes are on the crystal's structure and ground state.", "The gap in r²SCAN is typically 20 to 30% too narrow, by our tests."], "caution": "Some of these results are doubtful; see the notes after them.", "structure": {"cell": {"a": 5.362, "c": 7.778}, "sites": [["Ca", "4b", 0, 0.5, 0.25], ["Ti", "4c", 0, 0, 0], ["O", "4a", 0, 0, 0.25], ["O", "8h", 0.1914, 0.6914, 0]], "relaxed_in": "r²SCAN", "starting_structure": "a calculated one from the Materials Project", "slab": {"atoms": 100, "thickness_A": 22.1, "surface_cell": {"a": 5.36, "b": 9.45, "gamma": 90.0}}}, "values": {"surface_energy_J_per_m2": 1.38, "ionisation_energy_eV": 6.83, "electron_affinity_eV": 4.09, "ionisation_energy_hse06_eV": 7.56, "electron_affinity_hse06_eV": 3.72, "gap_at_face_eV": 2.74, "tensile_surface_stress_averaged_over_directions_N_per_m": -0.9, "outer_atoms_move_out_from_slab_middle_A": {"Ca": -0.09, "O": -0.28}}, "ground_state": {"method": "r²SCAN", "program": "dft", "energy_above_hull_meV_per_atom": 18, "magnetic_order": "none"}, "notes_on_the_results": {"notes": ["Relaxing moves O atoms by up to 1.8 Å, so the values are of a face that has rearranged, and may no longer end as it was cut.", "Relaxed in a learned potential, the crystal itself gains a little by distorting, which may have lowered this surface energy by up to 0.09 J/m².", "The surface stress isn't converged with thickness: a thinner slab gives -0.4 N/m.", "The cut breaks 15.8 Ca–O (2.43 to 2.68 Å) and 11.8 Ti–O (1.94 to 1.95 Å) bonds per nm², besides 15.8 Ca–O (3.04 Å) contacts, for the two new faces together.", "The remaining notes are on the crystal's structure and ground state.", "The crystal lies 18 meV per atom above another structure of this formula, a measured one (COD 1567488) in space group Pnma."]}, "run_times": {"this_property": ["The learned potential PET-OMat, first guess at the structure, which DFT may not use (10 atoms): 8 s on 4 vCPUs (AMD EPYC).", "The learned potential PET-OMat, screening and relaxations of candidate slabs, 3 runs (at most 128 atoms): from 48 s (1 face) to 7.6 min (12 faces) on 16 vCPUs (AMD EPYC), summing to 11 min.", "r²SCAN relaxation in a fixed cell, 5 runs (cell with vacuum): from 16 s (40 atoms, 9 k-points, 6 steps) to 99 s (100 atoms, 6 k-points, 9 steps) on 16 vCPUs (AMD EPYC), summing to 3.1 min.", "r²SCAN relaxation in a fixed cell (30 atoms, 9 k-points, cell with vacuum, 5 steps): 23 s on 4 vCPUs (AMD EPYC).", "r²SCAN single point, 9 runs: from 7 s (10 atoms, 108 k-points) to 44 s (50 atoms, 16 k-points, cell with vacuum) on 4 vCPUs (AMD EPYC), summing to 3.6 min.", "r²SCAN single point, 4 runs (cell with vacuum): from 20 s (60 atoms, 12 k-points) to 84 s (100 atoms, 12 k-points) on 16 vCPUs, summing to 2.7 min.", "r²SCAN single point with band energies, 3 runs (cell with vacuum): from 29 s (50 atoms, 16 k-points, bands at 17 k-points) to 2.3 min (100 atoms, 12 k-points, bands at 18 k-points) on 16 vCPUs (AMD EPYC), summing to 3.5 min.", "r²SCAN single point with band energies (10 atoms, 75 k-points, bands at 1 k-point): 4 s on 4 vCPUs (AMD EPYC).", "HSE06 single point with band energies (10 atoms, 75 k-points, bands at 3 k-points): 12 s on 16 vCPUs (AMD EPYC).", "HSE06 single point, 3 runs (cell with vacuum): from 83 s (30 atoms, 9 k-points) to 28 min (60 atoms, 6 k-points) on 16 vCPUs, summing to 34 min.", "Together these used 15 vCPU-hours.", "These runs were for 3 cuts of its faces together."]}}